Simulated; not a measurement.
{"formula": "CaSnS2", "space_group": "P2_1/m", "property": "spin–orbit splittings at the band edges", "method": {"name": "r²SCAN with spin–orbit coupling", "program": "dft", "known_error": "In our tests on 11 semiconductors with no atom heavier than tellurium, r²SCAN's split-off energies were typically 5% under the measured ones (in Carrier and Wei, arXiv:cond-mat/0403409), while its gaps are usually too narrow, and its spin splittings have had only one test against measurement (Sakano et al., arXiv:1205.3005)."}, "notes": ["The bands, and so the gap, were made self-consistent with spin–orbit coupling, with no atom moved.", "The crystal has an inversion, which with time reversal keeps every level twofold, so no band's spins are split.", "Coordinates of k are in the reciprocal axes of the conventional cell."], "caution": "The crystal's structure or ground state is in some doubt; see the notes after the results.", "values": {"r²SCAN_gap_without_the_coupling_eV": 0.64, "r²SCAN_gap_with_the_coupling_eV": 0.61, "valence_top_at": "zone-boundary point k = (0.5, 0, −0.5)", "conduction_bottom_at": "zone-boundary point k = (0.5, 0, 0)", "valence_spin_splitting_meV": 0, "valence_spin_splitting_coefficient_α_eV_Å": 0, "conduction_spin_splitting_meV": 0, "conduction_spin_splitting_coefficient_α_eV_Å": 0}, "structure": {"cell": {"a": 4.143, "b": 4.018, "c": 11.428, "beta": 95.87}, "sites": [["Ca", "2e", 0.2125, 0.25, 0.3777], ["Sn", "2e", 0.3073, 0.25, 0.8788], ["S", "2e", 0.1053, 0.25, 0.1388], ["S", "2e", 0.2886, 0.25, 0.6279]], "relaxed_in": "r²SCAN+rVV10", "starting_structure": "a calculated one from the Open Quantum Materials Database"}, "ground_state": {"method": "r²SCAN+rVV10", "program": "dft", "energy_above_hull_meV_per_atom": 51, "magnetic_order": "none"}, "notes_on_the_results": {"notes": ["Without the coupling, neither edge is a threefold level that lies clear of the other bands, so no split-off energy is given.", "The remaining notes are on the crystal's structure and ground state.", "Another structure of this formula, one built by analogy with a form of BaSnS₂, in space group P2_1/c, lies 9 meV per atom below the crystal.", "At its size, the gap in r²SCAN+rVV10 is typically 20 to 40% too narrow, by our tests, and can be under half the real one."]}, "run_times": {"this_property": ["r²SCAN single point, 2 runs (8 atoms): 6 s (50 k-points) and 12 s (196 k-points) on 4 vCPUs (AMD EPYC).", "r²SCAN single point with band energies (8 atoms, 120 k-points, bands at 200 k-points): 8 s on 16 vCPUs (AMD EPYC).", "r²SCAN single point with band energies (8 atoms, 120 k-points, bands at 21 k-points): 14 s on 4 vCPUs (AMD EPYC).", "r²SCAN+SOC single point with band energies (8 atoms, 80 k-points, with a search for the band edges over many further k-points): 15 s on 16 vCPUs (Intel Xeon).", "Together these used 8.3 vCPU-minutes."]}}